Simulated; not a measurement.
{"series": "Selective deposition: a molecule's loss from a layer of each inhibitor on bare Ta(110), by heat", "what_changes": "the inhibitor", "about": "These values are gathered from the members' own records, and the series may have further members that aren't given here. A pair of members is compared in the methods that have both. The methods disagree on it if two put it in opposite orders, each by more than any stated margin, and it's otherwise too close to tell if one is within that margin. Signs are counted likewise. A percentage is null where the mean size is within the margin. Agreement between methods doesn't show that they're right.", "quantities": [{"quantity": "the energy of the fastest reaction's top, from the reactants, in eV", "methods_and_checks": ["Each member is the first loss from one small, full layer, of a molecule from its better-held half (or of the nearest pairs, for a disulfide). A molecule's going back as it came is left out of the losses by heat. Which sorts were searched depends on what lies near those molecules, such as a proton of the face's, so a difference between members may be their packings' doing. A lower path, or another reaction altogether, may exist. Plane-wave PAW DFT on slabs in the DFT code. Learned potentials proposed the structures, r²SCAN+rVV10 converged them, and any other method is a single point on those. Energies have no zero-point terms. The fastest of the searched reactions is taken for each member, by transition-state theory at 250 °C and 10 Pa, so its sort can change along the series. No rate can exceed the gas's collisions with a site. A star marks what is bound to the surface, and an amorphous face is one small patch, whose sites may not be typical. A product can fall back until its by-product leaves, or until a further step uses it up, which is assumed to take a second. An H atom that splits off an arriving molecule on a metal is assumed not to return. This method's transition states missed our check against measurements: r²SCAN+rVV10 put 18 of 19, mostly of small molecules on silicon and metals, lower against the gas than experiments do, and was off by 0.38 eV on average (76% of their mean size, or 3.7 decades in a rate at 250 °C), and rev-vdW-DF2 by 0.30 eV (59%). A second check judged r²SCAN+rVV10's mean errors by pass marks that we fixed beforehand. Its measurements are mostly of small molecules, and its desorptions mostly of weakly bound ones, near 200 K. The 55 free-energy barriers to desorption from metals were 22% off, mostly too high, which passes, but is no better than guessing one value for all (rev-vdW-DF2 was 30% off, mostly too low, and misses). Without Au and Ag r²SCAN+rVV10's error is 32%, which would miss. The 31 on bare oxides and graphite were 18% off, which passes (rev-vdW-DF2 was 29% off, and misses). The 20 prefactors of desorption were 1.5 decades off, mostly too high, which only just passes, but is no better than guessing one value for all. The 16 free-energy barriers to a first reaction on metals were 26% off, mostly too low, which misses (rev-vdW-DF2 was 26% off, mostly too low, and misses). The 14 free-energy barriers to a layer's decomposition on metals were 51% off, mostly too high, which misses, and is no better than guessing one value for all (rev-vdW-DF2 was 50% off, and misses). The worst was four times too high, in a perfect layer that left its fragments no free site, and 3 more layers gave no value. The 10 chances that a precursor reacts at a collision were 4.2 decades off, too high in 8, which misses, and is no better than guessing one value for all (rev-vdW-DF2 was 4.0 decades off, too high in 8, and misses). About half of those references are our estimates from the dose that saturates a face, whereas the calculation is for its best site. The 12 chances that H₂ or CH₄ reacts at a collision with a metal were 1.6 decades off, too high in 12, which passes (rev-vdW-DF2 was 1.0 decades off, too high in 10, and passes). The 43 full layers' densities were 27% off, which misses. On metals the outcome was right for 42 of 43 molecules that react on heating, and 18 of 27 that leave whole, which misses. Another 5 of its slowest cases hadn't ended. No rate was checked for a precursor of Mo, Ru or Hf, on a native oxide, or for any precursor on a layer. These are calculated steps on ideal slabs, and no forecast of whether or where a film grows, even where the methods agree. A rule that we built on such steps called 22 of 50 published cases of selective deposition rightly (44%), where always saying “no selectivity” gets 25."], "members": [{"member": "BuSH [butanethiol]", "note": "C₄H₉S* → C₄H₉* + S*. The layer is crowded, in that its weakest molecule gains 1.6 eV less than a lone one in r²SCAN+rVV10. Any one molecule's loss can relieve that, so a fast loss may only thin the layer. In C₄H₉S* → C₄H₉* + S* nothing was followed to the gas. Its products lie where the path ended, which may be far above their lowest places. So the molecule may decompose nearly as fast as it crosses that top.", "r²SCAN+rVV10": 0.3, "rev-vdW-DF2": 0.26, "optB88-vdW": 0.28}, {"member": "SiMe₃(NMe₂) [(dimethylamino)trimethylsilane]", "note": "C₅H₁₄NSi* → CH₂* + C₄H₁₂NSi*. Its top has no imaginary vibration among the atoms that were moved, so it's very flat, or needs more of the face to move. In C₅H₁₄NSi* → CH₂* + C₄H₁₂NSi* nothing was followed to the gas. Its products lie where the path ended, which may be far above their lowest places. So the molecule may decompose nearly as fast as it crosses that top. Only the scission of one of each molecule's Si–C bonds was searched. Its other bonds may part far sooner.", "r²SCAN+rVV10": 0.54, "rev-vdW-DF2": 0.41, "optB88-vdW": 0.36}], "agreement": {"margin": 0.03, "all methods": {"on_each_member's_sign": {"agree": 2, "disagree": 0}, "on_each_pair's_order": {"agree": 1, "disagree": 0}}, "rev-vdW-DF2 against r²SCAN+rVV10": {"on_each_member's_sign": {"agree": 2, "disagree": 0}, "on_each_pair's_order": {"agree": 1, "disagree": 0}, "mean_difference": -0.085, "mean_absolute_difference_as_percent_of_the_mean_size": 20.2, "mean_absolute_difference_in_changes_between_members_as_percent_of_their_mean_size": 37.5}, "optB88-vdW against r²SCAN+rVV10": {"on_each_member's_sign": {"agree": 2, "disagree": 0}, "on_each_pair's_order": {"agree": 1, "disagree": 0}, "mean_difference": -0.1, "mean_absolute_difference_as_percent_of_the_mean_size": 23.8, "mean_absolute_difference_in_changes_between_members_as_percent_of_their_mean_size": 66.7}}}, {"quantity": "the fastest reaction's effective free-energy barrier G at 250 °C, in eV, such that its rate for a site is (kT/h) exp(−G/kT)", "methods_and_checks": ["Each member is the first loss from one small, full layer, of a molecule from its better-held half (or of the nearest pairs, for a disulfide). A molecule's going back as it came is left out of the losses by heat. Which sorts were searched depends on what lies near those molecules, such as a proton of the face's, so a difference between members may be their packings' doing. A lower path, or another reaction altogether, may exist. Plane-wave PAW DFT on slabs in the DFT code. Learned potentials proposed the structures, r²SCAN+rVV10 converged them, and any other method is a single point on those. Energies have no zero-point terms. The fastest of the searched reactions is taken for each member, by transition-state theory at 250 °C and 10 Pa, so its sort can change along the series. No rate can exceed the gas's collisions with a site. A star marks what is bound to the surface, and an amorphous face is one small patch, whose sites may not be typical. A product can fall back until its by-product leaves, or until a further step uses it up, which is assumed to take a second. An H atom that splits off an arriving molecule on a metal is assumed not to return. This method's transition states missed our check against measurements: r²SCAN+rVV10 put 18 of 19, mostly of small molecules on silicon and metals, lower against the gas than experiments do, and was off by 0.38 eV on average (76% of their mean size, or 3.7 decades in a rate at 250 °C), and rev-vdW-DF2 by 0.30 eV (59%). A second check judged r²SCAN+rVV10's mean errors by pass marks that we fixed beforehand. Its measurements are mostly of small molecules, and its desorptions mostly of weakly bound ones, near 200 K. The 55 free-energy barriers to desorption from metals were 22% off, mostly too high, which passes, but is no better than guessing one value for all (rev-vdW-DF2 was 30% off, mostly too low, and misses). Without Au and Ag r²SCAN+rVV10's error is 32%, which would miss. The 31 on bare oxides and graphite were 18% off, which passes (rev-vdW-DF2 was 29% off, and misses). The 20 prefactors of desorption were 1.5 decades off, mostly too high, which only just passes, but is no better than guessing one value for all. The 16 free-energy barriers to a first reaction on metals were 26% off, mostly too low, which misses (rev-vdW-DF2 was 26% off, mostly too low, and misses). The 14 free-energy barriers to a layer's decomposition on metals were 51% off, mostly too high, which misses, and is no better than guessing one value for all (rev-vdW-DF2 was 50% off, and misses). The worst was four times too high, in a perfect layer that left its fragments no free site, and 3 more layers gave no value. The 10 chances that a precursor reacts at a collision were 4.2 decades off, too high in 8, which misses, and is no better than guessing one value for all (rev-vdW-DF2 was 4.0 decades off, too high in 8, and misses). About half of those references are our estimates from the dose that saturates a face, whereas the calculation is for its best site. The 12 chances that H₂ or CH₄ reacts at a collision with a metal were 1.6 decades off, too high in 12, which passes (rev-vdW-DF2 was 1.0 decades off, too high in 10, and passes). The 43 full layers' densities were 27% off, which misses. On metals the outcome was right for 42 of 43 molecules that react on heating, and 18 of 27 that leave whole, which misses. Another 5 of its slowest cases hadn't ended. No rate was checked for a precursor of Mo, Ru or Hf, on a native oxide, or for any precursor on a layer. These are calculated steps on ideal slabs, and no forecast of whether or where a film grows, even where the methods agree. A rule that we built on such steps called 22 of 50 published cases of selective deposition rightly (44%), where always saying “no selectivity” gets 25."], "members": [{"member": "BuSH [butanethiol]", "note": "C₄H₉S* → C₄H₉* + S*. In r²SCAN+rVV10 that rate is 10^10.6 s⁻¹. The layer is crowded, in that its weakest molecule gains 1.6 eV less than a lone one in r²SCAN+rVV10. Any one molecule's loss can relieve that, so a fast loss may only thin the layer. In C₄H₉S* → C₄H₉* + S* nothing was followed to the gas. Its products lie where the path ended, which may be far above their lowest places. So the molecule may decompose nearly as fast as it crosses that top.", "r²SCAN+rVV10": 0.25, "rev-vdW-DF2": 0.21, "optB88-vdW": 0.22}, {"member": "SiMe₃(NMe₂) [(dimethylamino)trimethylsilane]", "note": "C₅H₁₄NSi* → CH₂* + C₄H₁₂NSi*. Its top has no imaginary vibration among the atoms that were moved, so it's very flat, or needs more of the face to move. In r²SCAN+rVV10 that rate is 10^8.1 s⁻¹. In C₅H₁₄NSi* → CH₂* + C₄H₁₂NSi* nothing was followed to the gas. Its products lie where the path ended, which may be far above their lowest places. So the molecule may decompose nearly as fast as it crosses that top. Only the scission of one of each molecule's Si–C bonds was searched. Its other bonds may part far sooner.", "r²SCAN+rVV10": 0.51, "rev-vdW-DF2": 0.55, "optB88-vdW": 0.58}], "agreement": {"margin": 0.05, "all methods": {"on_each_member's_sign": {"agree": 2, "disagree": 0}, "on_each_pair's_order": {"agree": 1, "disagree": 0}}, "rev-vdW-DF2 against r²SCAN+rVV10": {"on_each_member's_sign": {"agree": 2, "disagree": 0}, "on_each_pair's_order": {"agree": 1, "disagree": 0}, "mean_difference": 0.0, "mean_absolute_difference_as_percent_of_the_mean_size": 10.5, "mean_absolute_difference_in_changes_between_members_as_percent_of_their_mean_size": 30.8}, "optB88-vdW against r²SCAN+rVV10": {"on_each_member's_sign": {"agree": 2, "disagree": 0}, "on_each_pair's_order": {"agree": 1, "disagree": 0}, "mean_difference": 0.02, "mean_absolute_difference_as_percent_of_the_mean_size": 13.2, "mean_absolute_difference_in_changes_between_members_as_percent_of_their_mean_size": 38.5}}}]}